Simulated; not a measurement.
{"formula": "CaAu1.5Zn0.5", "space_group": "Imma", "property": "random alloy", "of": {"alloy": "Ca(Au1-xZnx)2", "x": 0.25}, "method": {"name": "r²SCAN on a special quasirandom cell of 60 atoms, at 0 K and without the entropy of mixing", "program": "The DFT code, and icet 4.0 for the arrangement", "known_error": "We have no test on such alloys, and in our tests on eight alloys of two metals, the mixing energy missed the measured or fitted one by 17 meV per atom on average, and by 48 in Cu–Au."}, "notes": ["Neither end member was found to have moments, and the cell was calculated without spin.", "The formation energy is relative to fcc Ca, hcp Zn and fcc Au."], "values": {"mixing_energy_meV_per_atom": -59.8, "interaction_parameter_eV_per_shared_site": -0.478, "formation_energy_eV_per_atom": -0.712, "density_g_per_cm3": 9.35, "volume_Å3_per_atom": 21.8, "volume_above_vegards_law_percent": -0.6}, "structure": {"cell": {"a": 4.609, "b": 7.155, "c": 7.931}, "sites": [["Ca", "4e", 0, 0.25, 0.0439], [{"Au": 0.75, "Zn": 0.25}, "8h", 0, 0.0485, 0.6629]], "relaxed_in": "r²SCAN", "starting_structure": "one between the relaxed CaAu2 and CaZn2, both begun in the structure of CaAu2, which is a measured one from the Crystallography Open Database"}, "ground_state": {"method": "r²SCAN", "program": "dft", "energy_above_hull_meV_per_atom": 17}, "notes_on_the_results": {"notes": ["Among measured and predicted phases the hull is of Ca2Au3Zn (Cm), and lies 77 meV per atom below the end members in this structure, from which the mixing energy is taken.", "The mixing energy takes the end members on their usual meshes, and would be −60.2 meV per atom with them on the cell's own k-points. In our tests on small cells of metals, the k-points left errors of up to 4 meV per atom in the mixing energy.", "The structure is the supercell's average, in CaAu2's symmetry, and the atoms lie up to 0.28 Å from its sites. A learned potential took the relaxation's first steps, and DFT finished it.", "The crystal lies 17 meV per atom above another structure of this formula, one from OQMD in space group Cm. That structure has a formation energy of −0.729 eV per atom and 21.7 Å³ per atom, and is listed with 6 atoms in its primitive cell. On its own mesh of k-points, that structure's gap is zero in r²SCAN."]}, "run_times": {"this_property": ["r²SCAN single point, 5 runs (6 atoms): from 7 s (288 k-points, light settings) to 10 s (648 k-points) on 4 vCPUs (AMD EPYC), summing to 42 s.", "r²SCAN relaxation (6 atoms, 288 k-points, 5 steps): 13 s on 4 vCPUs (AMD EPYC).", "r²SCAN relaxation (6 atoms, 648 k-points, 5 steps): 10 s on 16 vCPUs (AMD EPYC).", "r²SCAN single point with band energies (6 atoms, 360 k-points, bands at 249 k-points): 9 s on 16 vCPUs (AMD EPYC).", "r²SCAN single point with density of states (6 atoms, 144 k-points, 1,152-point k-mesh for the density of states): 16 s on 4 vCPUs (AMD EPYC).", "r²SCAN+SOC single point with density of states (6 atoms, 144 k-points, 1,152-point k-mesh for the density of states): 21 s on 16 vCPUs (AMD EPYC).", "The learned potential PET-MAD, first guess at the structure, which DFT may not use (6 atoms): 8 s on 4 vCPUs (AMD EPYC).", "r²SCAN single point, 10 runs: from 7 s (6 atoms, 256 k-points, light settings) to 19 s (12 atoms, 128 k-points, spin-polarised, light settings) on 4 vCPUs (AMD EPYC), summing to 2.0 min.", "r²SCAN single point, 5 runs: from 10 s (12 atoms, 128 k-points, spin-polarised, light settings) to 4.2 min (60 atoms, 80 k-points) on 16 vCPUs (AMD EPYC), summing to 5.2 min.", "r²SCAN relaxation, 3 runs (6 atoms): from 7 s (144 k-points, 2 steps) to 18 s (320 k-points, 5 steps) on 4 vCPUs (AMD EPYC), summing to 34 s.", "r²SCAN relaxation (60 atoms, 36 k-points, 4 steps): 3.0 min on 16 vCPUs (AMD EPYC).", "r²SCAN single point with band energies (6 atoms, 360 k-points, bands at 317 k-points): 11 s on 16 vCPUs (AMD EPYC).", "The learned potential PET-MAD, relaxations of the shaken end members, with the choice of their supercell (60 atoms): 25 s on 4 vCPUs (AMD EPYC).", "icet and the learned potential PET-MAD, search for a special quasirandom structure, and its relaxation to start DFT from (60 atoms): 39 s on 4 vCPUs (AMD EPYC).", "Together these used 2.7 vCPU-hours.", "Of these, the runs added for a random alloy's supercell (methods run: r²SCAN, a learned potential) used 2.6 vCPU-hours.", "A calculation may also rest on runs that weren't added for it.", "Its runs, timed or not, include those on its pure end members."]}}